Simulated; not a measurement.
{"formula": "HfTi3Mn4", "space_group": "P4/mmm", "property": "orbital make-up of the electronic states", "method": {"name": "r²SCAN, with Löwdin's projections of the states", "program": "our DFT code", "known_error": "In our tests on 61 crystals, our DFT code and VASP agreed within 0.05 eV on a centre and 1 point on a share nine times in ten, but another choice of orbitals often changes a share by 10 to 60% of itself, and typically moves a centre by 0.1 eV, or by 0.3 for an early metal's d and 0.7 for a metal's p."}, "notes": ["Our DFT code projects the states on free atoms' orbitals, made orthogonal by Löwdin's method, and our own script averages over energy, so counts and shares are approximate.", "A shell's centre is the mean energy of the middle 80% of its filled states, over all its element's atoms, and its marks are the means around their 10% and 90% points. Its count includes its share of the bonds, so a formally empty shell has one too.", "Energies are from the Fermi level, and states are counted down to −12 eV, or −17 for Hf 5d and Ti 3d. A shell may have gaps between its marks, so its centre is a mean and needn't be a level. Weight in a distant band can pull a mark far out, and the centre too.", "Densities of states are of both spins, and are converged to about 5%, except beside narrow peaks and in dips. Those at the Fermi level are averaged over about 0.1 eV, so beside a steep edge they take in its tail.", "The rest of the states lies in shells that aren't named, such as most elements' outer s, or in no orbital, as between the atoms. Most metals' empty p shells aren't projected on, so their neighbours' counts and shares take in part of that weight.", "These states are calculated without spin–orbit coupling, which would split Hf 5d.", "The remaining notes are on the crystal's structure and ground state.", "r²SCAN can give a metal moments that are too large, or that the real one lacks, and can choose the wrong order."], "values": {"filled_shells": {"Hf 5d": {"electrons_per_atom": 3.3, "centre_eV": -2.14, "lower_mark_eV": -3.8, "upper_mark_eV": -0.4}, "Ti 3d": {"electrons_per_atom": 2.9, "centre_eV": -1.58, "lower_mark_eV": -3.3, "upper_mark_eV": -0.3}, "Mn 3d": {"electrons_per_atom": 5.8, "centre_eV": -2.25, "lower_mark_eV": -3.4, "upper_mark_eV": -0.5}}, "states_at_the_fermi_level_per_eV_per_atom": 1.22, "mean_states_per_eV_per_atom_in_ranges_from_the_fermi_level": {"−1.5 to 0 eV": 1.04, "−0.3 to 0 eV": 1.32, "0 to 0.3 eV": 1.07, "0 to 1.5 eV": 0.84}, "shares_at_the_fermi_level_percent": {"Mn 3d": 42, "Ti 3d": 31, "Hf 5d": 7, "the rest": 20}, "states_at_the_fermi_level_per_eV_per_atom_of_its_element": {"Hf 5d": 0.73, "Ti 3d": 1.02, "Mn 3d": 1.03}}, "structure": {"cell": {"a": 4.428, "c": 6.345}, "sites": [["Hf", "1a", 0, 0, 0], ["Ti", "1b", 0, 0, 0.5], ["Ti", "1c", 0.5, 0.5, 0], ["Ti", "1d", 0.5, 0.5, 0.5], ["Mn", "4i", 0, 0.5, 0.2671]], "relaxed_in": "r²SCAN", "starting_structure": "a calculated one from the Alexandria database"}, "ground_state": {"method": "r²SCAN", "program": "our DFT code", "energy_above_hull_meV_per_atom": 55, "magnetic_order": "ferrimagnetic"}, "notes_on_the_results": {"notes": ["Within 1.5 eV of the Fermi level the density of states, per eV and atom and averaged over about 0.1 eV, is highest (1.35) at −0.30 eV. Within 1.5 eV of the Fermi level it is lowest (0.61) at +1.05 eV."]}, "run_times": {"this_property": ["Our DFT code, r²SCAN single point with density of states, 2 runs (8 atoms, 2,475-point k-mesh for the density of states, spin-polarised): 37 s (384 k-points) and 60 s (1,296 k-points) on 16 vCPUs (Intel Xeon)."]}}